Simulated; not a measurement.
{"material": "amorphous SiO₂/largely crystalline HfO₂ with an oxide layer of 50% Dy and 50% Pr", "family": "dipole layers between amorphous silica and largely crystalline hafnia", "design": {"dopant": "Pr", "codopant": "Dy", "share": 50}, "added_cations_1e14_per_cm2": {"Dy": 3.63, "Pr": 3.63}, "method": "Learned potentials made this structure. NEP89 quenched the two films, and PET-MAD relaxed them, and then, with every mass set to 25 u, melted the middle of the stack at 5000 K, held it at 3200 K for 4.5 ps, cooled it to 1400 K in 9 ps and then to 100 K, and relaxed it. r²SCAN in our DFT code at 500 eV (PAW, Γ point, dipole correction) then relaxed it for up to 12 steps, towards 0.12 eV/Å. Atoms tagged 0 stayed where the potentials put them, and those tagged 2 moved as one body. The undoped stacks' and crystalline oxides' values were calculated beforehand in our DFT code, with the same PAW files. A threshold shift is the vacuum step of a blank, which is the same stack with a layer of HfO₂, less this stack's. The learned potential is poor for open 4f shells, so it melted Y in place of Dy, and only the DFT relaxation tells the two apart. There Dy is trivalent, with its 4f electrons held in the core, so their levels are left out of the gap. The learned potential is poor for open 4f shells, so it melted La in place of Pr, and only the DFT relaxation tells the two apart. There Pr is trivalent, with its 4f electrons held in the core, so their levels are left out of the gap.", "check_against_measurements": "This method missed its check: for six elements, differences between mean shifts were 0.32 V off, where 0.25 was allowed and predicting no change gives 0.44. That supports a large change's direction, and not its size. The other quantities are unchecked. Measured with Dy alone, in other stacks: about −0.25 V from a 1 nm cap, of which an unknown share reached the interface (Van Elshocht et al., Journal of Vacuum Science and Technology B 27, 209, 2009). No measured shift was compared for Pr.", "limits": "There is no silicon channel, gate metal or fixed charge, and the layer was put at the interface by hand. The potentials have no explicit long-range electrostatics. PET-MAD's energies favour large dipoles more than r²SCAN's do, so it probably exaggerates differences between layers. The slab's free faces can set its gap. The melt's height is fixed by an assumed volume for each oxide, which the added thickness mostly repeats.", "note": "This is one small glass. Its step scatters from glass to glass by 0.6 to 1.2 V, depending on the layer, so only the mean of many is a prediction. A state's shares are as our DFT code divides it among the atoms, and another division would give other shares.", "caution": "Some of these results are doubtful; see the notes after them.", "zero_of_the_shifts": "The blank only adds HfO₂ to HfO₂, which should shift nothing, yet its vacuum step lies 0.26 ± 0.05 V from that of the stack with no layer, for an unknown cause. So the zero of these shifts is unsure by about that much, and those from the blank were mostly more negative than the measured ones.", "threshold_shift_of_all_cells_V": {"mean": -0.549, "standard_error": 0.068, "cells": 128, "mean_from_the_stack_with_no_layer": -0.284}, "r2SCAN": {"vacuum_step_hafnia_less_silica_eV": -1.754, "slab_gap_eV": 3.259, "highest_filled_state_shares": {"Si": 0.03, "O": 0.94, "Hf": 0.0, "Dy": 0.0, "Pr": 0.03}, "lowest_empty_state_shares": {"Si": 0.0, "O": 0.44, "Hf": 0.55, "Dy": 0.0, "Pr": 0.0}, "threshold_shift_V": 0.21, "largest_force_left_eV_per_angstrom": 0.098, "dopants": {"Dy": {"effective_coordination_number": 5.5, "oxygen_bond_angstrom": 2.265, "share_of_its_oxygens_on_Si": 0.4, "share_of_its_oxygens_on_Hf": 0.65}, "Pr": {"effective_coordination_number": 5.49, "oxygen_bond_angstrom": 2.402, "share_of_its_oxygens_on_Si": 0.38, "share_of_its_oxygens_on_Hf": 0.67}}, "Si_O_Si_bridges": 40, "oxygens_on_one_Si": 16, "O_O_bonds": 0}, "structure_from_the_learned_potentials": {"cell_angstrom": [10.5, 10.5, 29.0], "elements": "Si O Si Si Si O O O O Si O O Si O O O O O Si O O Si O O Si Si O Si O Si O O O O Si O O Si O Si O O O Si Si O Si Si Si O Si O O O Si O O O O O O O O Si O O O O O Si O O Hf O Hf O O O O O O Hf O O O Hf Hf O Hf O O Hf Hf Hf O O Hf O Hf O O Hf Hf Hf O Hf O O O Hf O O Hf Hf Hf O O O O O O Hf O O Hf O O O O O O O O O O Hf O O Hf Hf O O O O O O O O O Dy Dy O Pr Pr Dy O O Pr O O Pr Dy O O", "tags": "00001001110001000001110011011001110110111000011011000011100110111100100022121212221221212222211121112112212222112212212112211122222111111211111111111111111111111111", "positions_angstrom": [[8.664, 9.329, 6.087], [10.185, 8.838, 6.026], [7.684, 6.596, 5.94], [7.259, 2.282, 8.366], [8.47, 10.241, 10.153], [2.057, 10.131, 6.008], [5.978, 1.662, 7.572], [2.455, 5.548, 10.847], [5.682, 3.372, 13.359], [2.713, 2.337, 8.962], [9.453, 3.037, 5.093], [3.985, 9.291, 7.483], [4.941, 5.082, 6.113], [5.867, 6.978, 17.949], [10.035, 4.465, 7.342], [1.264, 8.725, 8.072], [8.048, 9.364, 7.607], [1.68, 3.224, 8.139], [7.469, 8.053, 8.407], [6.113, 0.571, 11.784], [3.674, 7.37, 9.567], [2.08, 0.656, 11.216], [6.226, 5.941, 5.597], [8.746, 0.332, 5.477], [5.208, 4.301, 9.022], [3.917, 6.308, 10.776], [8.416, 2.32, 7.251], [5.31, 6.913, 16.372], [4.087, 3.15, 9.255], [5.539, 1.998, 6.026], [4.389, 0.881, 5.756], [0.339, 5.842, 12.36], [0.6, 7.613, 10.412], [7.803, 1.127, 9.459], [3.386, 0.126, 6.798], [1.879, 2.005, 10.305], [0.294, 5.064, 9.71], [2.026, 5.938, 5.961], [9.995, 9.969, 9.57], [4.797, 10.226, 11.52], [6.72, 3.666, 9.009], [6.88, 1.986, 5.104], [7.811, 8.13, 5.339], [4.512, 8.522, 8.784], [0.859, 4.606, 8.256], [1.041, 0.477, 12.379], [1.379, 2.114, 15.117], [1.22, 8.806, 6.45], [0.892, 6.064, 10.842], [5.069, 5.251, 10.311], [9.922, 4.499, 5.713], [8.8, 5.603, 5.318], [1.813, 5.718, 7.562], [5.887, 7.891, 8.266], [0.947, 6.366, 13.828], [3.624, 0.887, 11.622], [8.662, 10.461, 11.743], [4.932, 5.23, 7.717], [3.539, 5.602, 5.495], [2.007, 9.824, 10.27], [0.041, 1.211, 14.898], [0.9, 5.006, 5.197], [4.823, 9.593, 9.99], [0.801, 9.02, 9.576], [7.796, 8.693, 9.893], [10.486, 9.092, 15.617], [4.967, 3.49, 5.802], [1.839, 7.519, 5.708], [1.502, 7.877, 13.547], [8.409, 1.913, 5.68], [7.998, 6.759, 7.555], [3.024, 1.074, 8.041], [6.17, 5.236, 22.381], [7.281, 3.486, 22.09], [5.092, 10.368, 19.555], [10.003, 10.484, 21.893], [6.958, 0.295, 18.588], [7.612, 1.737, 23.904], [8.002, 3.466, 14.902], [4.803, 1.734, 23.856], [10.002, 3.479, 21.889], [3.505, 10.484, 23.48], [8.561, 9.119, 17.314], [2.033, 10.483, 22.088], [7.283, 10.488, 22.091], [6.074, 3.745, 15.28], [0.918, 1.733, 22.37], [6.2, 5.597, 20.145], [0.92, 8.734, 22.372], [2.361, 8.735, 23.902], [2.36, 1.736, 23.896], [8.757, 3.484, 23.478], [0.92, 5.232, 22.371], [10.046, 3.236, 19.879], [3.296, 3.258, 18.267], [4.636, 0.122, 17.579], [6.17, 8.738, 22.379], [2.979, 6.126, 19.316], [1.018, 6.713, 19.333], [8.509, 4.224, 18.784], [4.754, 10.486, 21.896], [4.158, 1.918, 16.711], [9.62, 0.277, 16.441], [8.757, 10.486, 23.479], [7.614, 5.235, 23.907], [4.696, 7.028, 19.745], [10.055, 1.735, 23.849], [4.804, 5.235, 23.855], [2.032, 6.984, 22.089], [6.167, 1.737, 22.38], [2.405, 1.239, 16.063], [3.704, 6.762, 16.317], [3.506, 6.983, 23.481], [3.503, 3.484, 23.48], [9.967, 7.543, 16.766], [10.0, 6.983, 21.889], [4.804, 8.733, 23.852], [3.699, 8.779, 19.377], [2.36, 5.234, 23.901], [8.363, 6.17, 16.869], [8.783, 2.027, 17.306], [8.76, 6.984, 23.48], [7.614, 8.74, 23.906], [1.193, 2.179, 20.211], [3.327, 2.652, 20.07], [4.458, 9.196, 12.699], [4.752, 6.984, 21.896], [10.055, 5.232, 23.846], [4.752, 3.484, 21.897], [2.033, 3.486, 22.084], [10.056, 8.729, 23.848], [5.966, 5.692, 15.566], [0.934, 8.723, 20.241], [6.161, 8.704, 20.245], [5.522, 1.885, 20.101], [1.872, 9.751, 18.833], [0.586, 5.0, 20.29], [7.282, 6.987, 22.096], [7.265, 2.31, 18.654], [7.727, 6.106, 18.742], [5.992, 3.14, 17.369], [9.3, 7.261, 19.121], [3.946, 3.628, 15.56], [1.264, 8.136, 17.776], [8.67, 1.842, 20.121], [0.168, 0.145, 18.285], [0.913, 3.417, 16.026], [8.144, 0.061, 14.987], [1.999, 2.593, 13.736], [2.498, 4.959, 16.614], [9.389, 4.227, 16.296], [3.17, 0.77, 19.615], [10.218, 9.587, 13.335], [3.539, 3.827, 12.891], [6.49, 10.049, 16.335], [2.265, 5.531, 14.296], [10.315, 6.323, 15.012], [8.86, 9.749, 19.692], [5.653, 1.441, 15.398], [0.531, 5.725, 17.611], [7.346, 1.535, 13.249], [3.709, 7.742, 13.979], [4.24, 6.488, 12.327], [5.548, 8.287, 15.536]]}, "structure_after_r2SCAN": {"cell_angstrom": [10.5, 10.5, 29.0], "elements": "Si O Si Si Si O O O O Si O O Si O O O O O Si O O Si O O Si Si O Si O Si O O O O Si O O Si O Si O O O Si Si O Si Si Si O Si O O O Si O O O O O O O O Si O O O O O Si O O Hf O Hf O O O O O O Hf O O O Hf Hf O Hf O O Hf Hf Hf O O Hf O Hf O O Hf Hf Hf O Hf O O O Hf O O Hf Hf Hf O O O O O O Hf O O Hf O O O O O O O O O O Hf O O Hf Hf O O O O O O O O O Dy Dy O Pr Pr Dy O O Pr O O Pr Dy O O", "tags": "00001001110001000001110011011001110110111000011011000011100110111100100022121212221221212222211121112112212222112212212112211122222111111211111111111111111111111111", "positions_angstrom": [[8.664, 9.329, 6.087], [10.185, 8.838, 6.026], [7.684, 6.596, 5.94], [7.259, 2.282, 8.366], [8.507, 10.248, 10.095], [2.057, 10.131, 6.008], [5.978, 1.662, 7.572], [2.432, 5.579, 10.831], [5.764, 3.35, 13.111], [2.704, 2.331, 8.968], [9.453, 3.037, 5.093], [3.985, 9.291, 7.483], [4.941, 5.082, 6.113], [5.86, 6.909, 17.653], [10.035, 4.465, 7.342], [1.264, 8.725, 8.072], [8.048, 9.364, 7.607], [1.68, 3.224, 8.139], [7.469, 8.053, 8.407], [6.2, 0.128, 11.992], [3.653, 7.385, 9.555], [2.226, 0.664, 11.215], [6.226, 5.941, 5.597], [8.746, 0.332, 5.477], [5.194, 4.299, 9.019], [3.9, 6.33, 10.754], [8.416, 2.32, 7.251], [5.357, 6.855, 16.065], [4.075, 3.154, 9.247], [5.539, 1.998, 6.026], [4.389, 0.881, 5.756], [0.247, 5.784, 12.257], [0.589, 7.635, 10.387], [7.781, 1.132, 9.464], [3.386, 0.126, 6.798], [1.872, 1.987, 10.312], [0.264, 5.065, 9.686], [2.026, 5.938, 5.961], [10.017, 9.991, 9.49], [4.79, 10.144, 11.494], [6.708, 3.657, 9.024], [6.88, 1.986, 5.104], [7.811, 8.13, 5.339], [4.512, 8.522, 8.784], [0.859, 4.606, 8.256], [1.397, 0.398, 12.515], [1.367, 2.185, 14.775], [1.22, 8.806, 6.45], [0.862, 6.078, 10.788], [5.04, 5.254, 10.306], [9.922, 4.499, 5.713], [8.8, 5.603, 5.318], [1.813, 5.718, 7.562], [5.887, 7.891, 8.266], [0.838, 6.361, 13.687], [3.806, 0.97, 11.423], [8.802, 10.577, 11.65], [4.932, 5.23, 7.717], [3.539, 5.602, 5.495], [2.027, 9.846, 10.258], [-0.011, 1.299, 14.697], [0.9, 5.006, 5.197], [4.882, 9.585, 9.951], [0.822, 9.048, 9.564], [7.833, 8.694, 9.89], [10.489, 9.179, 15.49], [4.967, 3.49, 5.802], [1.839, 7.519, 5.708], [1.347, 7.871, 13.37], [8.409, 1.913, 5.68], [7.998, 6.759, 7.555], [3.024, 1.074, 8.041], [6.058, 5.059, 21.99], [7.17, 3.309, 21.7], [5.044, 10.239, 19.15], [9.891, 10.306, 21.502], [6.939, 0.326, 18.179], [7.501, 1.56, 23.514], [8.044, 3.342, 14.734], [4.692, 1.556, 23.466], [9.89, 3.302, 21.498], [3.394, 10.306, 23.089], [8.464, 9.097, 16.993], [1.922, 10.305, 21.697], [7.172, 10.311, 21.7], [6.125, 3.695, 15.028], [0.807, 1.556, 21.979], [6.013, 5.426, 19.8], [0.808, 8.556, 21.981], [2.25, 8.557, 23.511], [2.249, 1.559, 23.505], [8.646, 3.306, 23.087], [0.808, 5.055, 21.98], [9.956, 2.984, 19.337], [3.28, 3.141, 17.953], [4.582, 0.018, 17.204], [6.059, 8.56, 21.988], [2.888, 5.966, 18.866], [0.88, 6.557, 19.049], [8.284, 4.195, 18.815], [4.642, 10.309, 21.506], [4.139, 1.855, 16.355], [9.604, 0.351, 16.242], [8.646, 10.308, 23.088], [7.503, 5.057, 23.516], [4.574, 6.868, 19.347], [9.944, 1.557, 23.458], [4.693, 5.058, 23.464], [1.92, 6.806, 21.698], [6.056, 1.559, 21.989], [2.44, 1.234, 15.581], [3.753, 6.711, 16.089], [3.395, 6.805, 23.09], [3.392, 3.306, 23.089], [9.872, 7.551, 16.545], [9.889, 6.805, 21.498], [4.692, 8.556, 23.461], [3.658, 8.661, 19.044], [2.249, 5.056, 23.51], [8.313, 6.061, 16.698], [9.167, 2.28, 17.369], [8.648, 6.806, 23.089], [7.502, 8.562, 23.515], [1.134, 1.988, 19.839], [3.174, 2.52, 19.746], [4.057, 9.167, 12.517], [4.641, 6.807, 21.505], [9.944, 5.054, 23.455], [4.641, 3.306, 21.506], [1.921, 3.308, 21.693], [9.944, 8.552, 23.457], [6.023, 5.641, 15.274], [0.879, 8.551, 19.915], [6.158, 8.592, 19.847], [5.505, 1.742, 19.79], [1.801, 9.605, 18.552], [0.55, 4.774, 19.889], [7.17, 6.81, 21.705], [7.112, 2.337, 18.555], [7.655, 6.066, 18.538], [6.01, 3.04, 17.093], [9.262, 7.25, 18.809], [3.967, 3.636, 15.278], [1.225, 8.011, 17.476], [8.597, 1.653, 19.868], [0.091, 0.013, 18.068], [0.997, 3.435, 15.791], [8.171, 0.174, 14.793], [1.834, 2.793, 13.391], [2.523, 4.935, 16.485], [9.466, 4.23, 16.031], [3.144, 0.647, 19.255], [10.289, 9.661, 13.223], [3.573, 3.973, 12.8], [6.476, 10.007, 15.992], [2.187, 5.612, 14.192], [10.163, 6.346, 14.814], [8.709, 9.691, 19.383], [5.653, 1.422, 15.102], [0.44, 5.641, 17.32], [7.44, 1.589, 13.022], [3.534, 7.745, 13.901], [4.226, 6.47, 12.312], [5.569, 8.224, 15.226]]}, "notes_on_the_results": {"known_limit": "Where our DFT code holds a lanthanide's 4f shell in the core, it uses pslibrary's PAW files with an added f projector. That projector was set by agreement with VASP, so a repeat in VASP isn't wholly independent. "}, "run_times": ["melt and quench of 2 cells with the learned potential PET-MAD, 64 runs (164 atoms): 3,172 to 6,674 s each on 4 vCPUs (AMD EPYC, Intel Xeon).", "r²SCAN relaxation in our DFT code, 128 runs (164 atoms): 151 to 1,107 s each on 16 vCPUs (AMD EPYC, Intel Xeon).", "HSE06 single point in our DFT code, 4 runs (164 atoms): 592 to 872 s each on 16 vCPUs (AMD EPYC, Intel Xeon)."]}